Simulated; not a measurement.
{"formula": "Cs2MgZnF6", "space_group": "R-3m", "property": "band gap", "method": {"name": "HSE06, without phonons or spin–orbit coupling, but for the values that name the coupling", "program": "dft"}, "notes": ["Coordinates of k are in the reciprocal axes of the conventional cell."], "structure": {"cell": {"a": 6.102, "c": 29.519}, "sites": [["Cs", "6c", 0, 0, 0.1295], ["Cs", "6c", 0, 0, 0.286], ["Mg", "6c", 0, 0, 0.4064], ["Zn", "3a", 0, 0, 0], ["Zn", "3b", 0, 0, 0.5], ["F", "18h", 0.1417, 0.8583, 0.4538], ["F", "18h", 0.1664, 0.8336, 0.6276]], "relaxed_in": "r²SCAN", "starting_structure": "a calculated one from the Alexandria database"}, "values": {"band_gap_eV": 7.69, "gap_type": "indirect", "valence_top_at": "zone-boundary point k = (0.5, 0, 0.5)", "conduction_bottom_at": "Γ", "least_direct_gap_eV": 7.73, "least_direct_gap_at": "Γ", "band_gap_with_spin_orbit_eV": 7.67}, "ground_state": {"method": "r²SCAN", "program": "dft", "energy_above_hull_meV_per_atom": 10, "band_gap_eV": 6.11, "magnetic_order": "none"}, "notes_on_the_results": {"notes": ["The gap with spin–orbit coupling is HSE06's, less the 0.02 eV that the coupling takes from the gap in r²SCAN on this structure."], "on_the_method": {"known_error": "In our tests on 19 halides to which it gave over 6 eV, HSE06 was 2 eV narrower than the measured gap on average."}}, "run_times": {"this_property": ["HSE06 single point with band energies (20 atoms, 25 k-points, bands at 3 k-points): 19 s on 16 vCPUs (AMD EPYC).", "r²SCAN+SOC single point with band energies (20 atoms, 32 k-points, with a search for the band edges over many further k-points): 15 s on 16 vCPUs (Intel Xeon).", "Together these used 9.1 vCPU-minutes.", "Of these, the runs added for a study of the band edges with spin–orbit coupling (methods run: r²SCAN+SOC) used 4.0 vCPU-minutes.", "A calculation may also rest on runs that weren't added for it."]}}